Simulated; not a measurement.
{"formula": "TaNiB2", "space_group": "Pnma", "property": "surface energy and work function", "of": {"face": "(1 0 0)", "terminations": ["2 Ni, with Ta at 0.80 Å beneath it as cut", "Ta, with B at 0.23 Å beneath it as cut"]}, "method": {"name": "r²SCAN on a slab", "program": "dft", "known_error": "In our r²SCAN tests, work functions were 0.2 eV too low on average and up to 0.7 (37 faces of 16 crystals), and five elements' mean surface energies within 21% of measurement; compounds' are untested."}, "notes": ["The slab has no spin, so any moment that Ni would take up at the face is left out.", "The surface stress is rough: in our test on one face of a metal, it went from 0.8 to 1.9 N/m with the mesh and the thickness.", "The cut breaks 23.7 Ta–B (2.39 to 2.41 Å), 19.8 Ni–B (2.02 to 2.15 Å), 19.8 Ta–Ni (2.69 to 2.99 Å) and 7.9 Ta–Ta (3.10 Å) bonds per nm², for the two new faces together.", "The slab's two sides differ, so its energy and stress are their means, and any pair of numbers is in the order of the terminations.", "The slab is bare and stoichiometric. A learned potential (PET-OMat) chose its cut and starting positions, from which r²SCAN relaxed it, with its middle held. A reconstruction may have been missed, and no other thickness was tried.", "The values leave out spin–orbit coupling."], "structure": {"cell": {"a": 5.992, "b": 3.108, "c": 8.132}, "sites": [["Ta", "4c", 0.133, 0.25, 0.1327], ["Ni", "4c", 0.0005, 0.25, 0.6159], ["B", "4c", 0.1715, 0.25, 0.8318], ["B", "4c", 0.241, 0.25, 0.4243]], "relaxed_in": "r²SCAN", "starting_structure": "a measured one from the Crystallography Open Database", "slab": {"atoms": 32, "thickness_A": 12.0, "surface_cell": {"a": 3.11, "b": 8.13, "gamma": 90.0}}}, "values": {"mean_surface_energy_J_per_m2": 3.21, "work_function_eV": [4.55, 4.08], "mean_tensile_surface_stress_averaged_over_directions_N_per_m": 3.2, "outer_atoms_move_out_from_slab_middle_A": [{"Ni": -0.08}, {"Ta": -0.29}]}, "ground_state": {"method": "r²SCAN", "program": "dft", "energy_above_hull_meV_per_atom": 0, "magnetic_order": "none"}, "notes_on_the_results": {"notes": ["Another cut of this face gives 3.19 J/m²."]}, "run_times": {"this_property": ["The learned potential PET-OMat, first guess at the structure, which DFT may not use (16 atoms): 9 s on 4 vCPUs (Intel Xeon).", "The learned potential PET-OMat, screening and relaxations of candidate slabs, 4 runs (at most 112 atoms): from 43 s (1 face) to 2.9 min (13 faces) on 16 vCPUs (AMD EPYC), summing to 5.7 min.", "r²SCAN relaxation in a fixed cell (32 atoms, 84 k-points, cell with vacuum, 5 steps): 30 s on 16 vCPUs (AMD EPYC).", "r²SCAN single point, 5 runs: from 96 s (16 atoms, 1,440 k-points) to 2.8 min (32 atoms, 792 k-points) on 4 vCPUs, summing to 10 min.", "r²SCAN single point, 3 runs: from 17 s (16 atoms, 1,386 k-points) to 64 s (64 atoms, 72 k-points, cell with vacuum) on 16 vCPUs (AMD EPYC), summing to 2.2 min.", "r²SCAN relaxation in a fixed cell, 3 runs (cell with vacuum): from 40 s (64 atoms, 36 k-points, 7 steps) to 57 s (48 atoms, 48 k-points, 5 steps) on 16 vCPUs, summing to 2.5 min.", "Together these used 3.6 vCPU-hours.", "These runs were for 4 cuts of its faces together."]}}